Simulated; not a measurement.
{"formula": "CdZnPdF6", "space_group": "P-31c", "property": "relaxed structure and formation energy", "method": {"name": "r²SCAN", "program": "dft", "known_error": "On oxides and halides in our tests, it missed measured formation enthalpies by 0.07 eV per atom and volumes by 1% on average. Its competing phases and elements may have used any of our builds. Put on one zero, their energies agreed within 0.13 meV per atom in nine of ten, but about one magnetic run in fifty ended in another state."}, "notes": ["A learned potential took the relaxation's first steps, and DFT finished it. No distortion of lower symmetry was looked for, except any that an order of spins or orbitals brings, so the crystal may be unstable against one.", "The hull is built from a list of measured and predicted phases of these elements, in the same method. Most of those were relaxed by a learned potential and then loosely by DFT, which in a few left the potential's cell as it was.", "In our tests the cohesive energies of 22 transition metals missed by 0.4 eV per atom on average, and a compound carries its elements' errors in proportion.", "Our list of phases has no other structure of this formula, so none was compared.", "r²SCAN can choose the wrong magnetic order, or give one to a crystal that really has none."], "caution": "Some of these results are doubtful; see the notes after them.", "structure": {"cell": {"a": 5.438, "c": 9.419}, "sites": [["Cd", "2b", 0, 0, 0], ["Zn", "2c", "1/3", "2/3", 0.25], ["Pd", "2d", "2/3", "1/3", 0.25], ["F", "12i", 0.0206, 0.3529, 0.1325]], "relaxed_in": "r²SCAN", "before_relaxation": {"source": "a calculated one from the Alexandria database", "space_group": "P-31c", "cell": {"a": 5.523, "c": 9.633}, "sites": [["Cd", "2b", 0, 0, 0], ["Zn", "2c", "1/3", "2/3", 0.25], ["Pd", "2d", "2/3", "1/3", 0.25], ["F", "12i", 0.0189, 0.3522, 0.133]]}}, "values": {"formation_energy_eV_per_atom": -2.13, "energy_above_hull_meV_per_atom": 36, "cohesive_energy_eV_per_atom": 3.45, "band_gap_eV": 2.38, "gap_is_direct": false, "least_direct_gap_eV": 2.43, "density_g_per_cm3": 5.48, "volume_Å3_per_atom": 13.4, "magnetic_order": "antiferromagnetic", "kind_of_order_is_decided_in_this_method": true, "net_moment_μB_per_formula_unit": 0.0, "dimensions_of_bonding": 3, "is_polar": false, "nearest_neighbours_Å": {"Zn–F": 2.03, "Pd–F": 2.18, "Cd–F": 2.24}, "neighbours": {"Cd": "6 F at 2.24 Å [CdF₆ octahedron]", "Zn": "6 F at 2.03 Å [ZnF₆ octahedron, angles 87 to 93°]", "Pd": "6 F at 2.18 Å [PdF₆ octahedron, angles 80 to 96°]", "F": "1 Zn at 2.03 Å, 1 Pd at 2.18 Å and 1 Cd at 2.24 Å"}, "shortest_distances_of_other_pairs_Å": {"Zn–Pd": 3.14, "Cd–Zn": 3.92, "Cd–Pd": 3.92}, "lowest_mixture_of_other_formulas": [{"formula": "CdF2", "space_group": "Fm-3m", "share_of_atoms": 0.333, "formation_energy_eV_per_atom": -2.495, "structure_is_from": "the Materials Project"}, {"formula": "PdF2", "space_group": "Pa-3", "share_of_atoms": 0.333, "formation_energy_eV_per_atom": -1.412, "structure_is_from": "the Materials Project"}, {"formula": "ZnF2", "space_group": "P4_2/mnm", "share_of_atoms": 0.333, "formation_energy_eV_per_atom": -2.591, "structure_is_from": "the Materials Project"}], "energy_above_that_mixture_meV_per_atom": 36}, "notes_on_the_results": {"notes": ["The lowest orders that were compared lie within 1 meV per magnetic atom of each other, so in this method the crystal would order only below about 10 K, if at all, unless other pairs of spins couple more strongly.", "Through its 6 F, Cd shares corners with 6 Zn and 6 Pd. Through its 6 F, Zn shares edges with 3 Pd, and corners with 6 Cd. Through its 6 F, Pd shares edges with 3 Zn, and corners with 6 Cd.", "The formation energy is relative to hcp Cd, hcp Zn, fcc Pd (ferromagnetic in r²SCAN, unlike the real metal; the moments lower that metal by about 10 meV per Pd atom) and F₂ molecules.", "The PdF₂ in the mixture lies 2 meV per atom below its usual form, which is in space group P4_2/mnm (COD 2310524).", "The band gap is indirect, from A to L. The least direct gap lies at a point near k = (0.19, 0.17, 0.41). Here k is in the reciprocal axes of the conventional cell.", "Without a U, the gap in r²SCAN of a compound with moments on an open d shell can be several times too narrow."]}, "run_times": {"relaxation_and_ground_state": ["The learned potential PET-MAD, first guess at the structure, which DFT may not use (18 atoms): 13 s on 4 vCPUs (AMD EPYC).", "r²SCAN single point, 6 runs (18 atoms): from 9 s (48 k-points, spin-polarised) to 25 s (100 k-points, spin-polarised, light settings) on 4 vCPUs (Intel Xeon), summing to 86 s.", "r²SCAN single point, 6 runs (spin-polarised): from 9 s (36 atoms, 50 k-points, light settings) to 23 s (36 atoms, 48 k-points, light settings) on 16 vCPUs (Intel Xeon), summing to 89 s.", "r²SCAN relaxation (18 atoms, 48 k-points, spin-polarised, 6 steps): 11 s on 16 vCPUs (Intel Xeon).", "r²SCAN single point with band energies, 3 runs (18 atoms, 196 k-points, spin-polarised): from 24 s (bands at 53 k-points) to 26 s (bands at 45 k-points) on 16 vCPUs (Intel Xeon), summing to 75 s.", "Together these used 53 vCPU-minutes."]}}